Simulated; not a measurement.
{"title": "H* → H(g), at a surface Ga atom on H-covered GaN(0001)", "sort": "desorption of a radical", "process": "epitaxy on GaN from the vapour, or its doping, pretreatment or contamination", "equation": "H* → H(g)", "surface": "H-covered GaN(0001): the face that ends in Ga. Three top atoms in four bear H. The site is two neighbouring top atoms (Ga and Ga), which each bear H. The step takes place at the first of those two atoms. In the equation, * marks a group on the surface.", "series": [{"series": "desorption of a radical, as the reaction changes (crystal: GaN; face: (0001); cover of the other sites: H; other atom's group: H; at a surface Ga atom, with one top atom in four uncovered)", "what_changes": "the reaction", "here": "H* → H(g)"}, {"series": "desorption of a radical, as the crystal changes (reaction: H* → H(g); face: (0001); cover of the other sites: H; other atom's group: H)", "what_changes": "the crystal", "here": "GaN, at a surface Ga atom, with one top atom in four uncovered"}, {"series": "desorption of a radical, as the face changes (reaction: H* → H(g); crystal: GaN; cover of the other sites: H; other atom's group: H)", "what_changes": "the face", "here": "(0001), at a surface Ga atom, with one top atom in four uncovered"}], "method": {"slab": "The slab has 8 atomic layers, and was built at the bulk's r²SCAN+rVV10 lattice constants. Its lowest two layers are held, as is the underside's ending of H on three dangling bonds in four and BF₃ on the fourth. The top's reconstruction and cover were chosen, and weren't tested against others. For this record DFT relaxed all but the 45 held atoms of the slab's 126 (Ga₄₈B₃N₄₈H₁₈F₉), in a periodic cell of 11.01 by 11.01 Å at 120° (1.05 nm²) that is 25 Å high.", "dft": "Plane-wave PAW DFT in our DFT code, with a cutoff of 570 eV (around which the plane waves fade out), a 2×2 mesh of k-points shifted from Γ by 0.5 and 0.5 of a step, Gaussian smearing of 0.02 eV and a dipole correction. Each gas is one molecule in a box, at the same cutoff. Structures were converged on r²SCAN+rVV10's own forces, to 0.03 eV/Å unless a doubt says otherwise, by our optimiser, in which a learned potential only chooses the next point. Each energy is then a single point with a search for lower electronic states, magnetic ones included. The values in HSE06-D3(BJ), rev-vdW-DF2, RPBE and ωB97M-V are such single points on r²SCAN+rVV10's structures, and not those methods' own minima or saddles. RPBE has no dispersion term, so can put a state that dispersion binds, as it does a large adsorbed molecule, far too high.", "search": "Where a state's sites or forms were searched, that was done with the potential PET-MAD (PET-MAD-S 1.6, learned from r²SCAN without spin), with D3(BJ) added. DFT relaxed the lowest few, and its lowest is given, passing over any that were seen to have split or swapped atoms. A lower form may exist.", "warnings": "The optimiser's points go through the program's interface for dynamics, which can warn of a trajectory's energy whenever the search jumps to an unrelated structure. A real change of electronic state at a given structure shows against its single point, and is then listed as a doubt."}, "known_errors": ["Too few measurements were found to check this sort of step. Against the measured barrier to methyl's desorption from GaAs(001), whose face and coverage needn't be ours, r²SCAN+rVV10 was 0.37 eV too low (19% of its size). On the same structures the error was 0.26 eV (13%) in HSE06-D3(BJ), 0.36 eV (18%) in rev-vdW-DF2, 0.74 eV (38%) in RPBE.", "On our structures, mostly of non-metals, VASP's single points repeated 133 of r²SCAN+rVV10's barriers to 0.008 eV on average (1% of their mean size), and 159 reaction energies to 0.012 eV (1%). A finer k-mesh moved such values by under 0.01 eV on average (under 1%), and by 0.17 eV at most.", "Energies are electronic ones, extrapolated to no smearing, with no zero-point, thermal or entropy terms and no spin–orbit coupling. They hold for this slab and coverage, and the slab's size wasn't varied for this case."], "values": [{"quantity": "desorption energy", "definition": "The energy that it takes to break the Ga–H bond and carry the radical to the gas, with the surface relaxed before and after. No path between the two was calculated.", "eV": {"r²SCAN+rVV10": 3.57, "HSE06-D3(BJ)": 3.58, "rev-vdW-DF2": 3.59, "RPBE": 3.33, "ωB97M-V": 3.74}, "agreement": "The slab's 4 methods with dispersion agree on the sign, and span 0.17 eV, or 5% of r²SCAN+rVV10's value. RPBE, without dispersion, has the same sign as r²SCAN+rVV10."}], "states": {"about": "All of these are r²SCAN+rVV10's, unless a key names another method. An atom's number is its place in the cell, and a bonded neighbour is any atom within about 1.3 times the sum of the covalent radii, which at a saddle can be a mere contact. Atoms' moments are Hirshfeld's. A slab's gap and edges are those of the whole thin slab at its k-points, surface states and underside included, so they aren't the material's own. Those points omit Γ, so they can overstate even the slab's gap, and serve only to compare states. The dipole is the whole cell's, and is positive where its positive end is on top.", "each": [{"state": "the surface before", "formula": "Ga₄₈B₃N₄₈H₁₈F₉", "forms_relaxed_by_dft": 2, "bonded_neighbours_Å": {"Ga6": "H125 1.55, N17 1.96, N16 1.98, N20 1.98", "H125": "Ga6 1.55"}, "bader_charges_e": {"Ga6": 1.49, "H125": -0.37}, "gap_eV": {"r²SCAN+rVV10": 3.24, "HSE06-D3(BJ)": 4.14}, "band_edges_from_the_vacuum_eV": {"r²SCAN+rVV10": {"highest_filled": -7.14, "lowest_empty": -3.9}, "HSE06-D3(BJ)": {"highest_filled": -7.67, "lowest_empty": -3.53}}, "dipole_e_Å": 0.63, "positions_Å": "Ga6 3.64 3.18 16.52; N16 4.60 1.61 15.76; N17 1.83 3.18 15.76; N20 4.60 4.74 15.76; H125 3.67 3.18 18.07"}, {"state": "the surface after", "formula": "Ga₄₈B₃N₄₈H₁₇F₉", "forms_relaxed_by_dft": 2, "bonded_neighbours_Å": {"Ga6": "N17 1.97, N20 2.00, N16 2.00"}, "bader_charges_e": {"Ga6": 1.12}, "moments_muB": {"cell": 1.0, "Ga6": 0.57}, "gap_eV": {"r²SCAN+rVV10": 1.25, "HSE06-D3(BJ)": 1.78}, "band_edges_from_the_vacuum_eV": {"r²SCAN+rVV10": {"highest_filled": -5.27, "lowest_empty": -4.01}, "HSE06-D3(BJ)": {"highest_filled": -5.46, "lowest_empty": -3.68}}, "dipole_e_Å": 0.66, "positions_Å": "Ga6 3.64 3.18 16.52; N16 4.61 1.60 15.76; N17 1.82 3.18 15.76; N20 4.61 4.75 15.76"}, {"state": "H in the gas", "formula": "H", "bonded_neighbours_Å": {"H1": "none"}, "bader_charges_e": {"H1": 0.0}, "moments_muB": {"molecule": 1.0, "H1": 1.0}}]}, "run_times": ["relaxations with the learned potential PET-MAD and D3(BJ), 2 runs (125 to 126 atoms): 23 to 36 s each on 8 vCPUs (AMD EPYC, Intel Xeon).", "r²SCAN+rVV10 relaxation in our DFT code, with the learned potential PET-MAD choosing the steps, 4 runs (125 to 126 atoms): 59 to 686 s each on 16 vCPUs (AMD EPYC, Intel Xeon).", "r²SCAN+rVV10 single point in our DFT code, with a search for lower electronic states, 4 runs (125 to 126 atoms): 104 to 326 s each on 16 vCPUs (AMD EPYC, AMD EPYC 9755).", "rev-vdW-DF2 single point in our DFT code, with a search for lower electronic states, 2 runs (125 to 126 atoms): 79 to 185 s each on 16 vCPUs (AMD EPYC).", "RPBE single point in our DFT code, with a search for lower electronic states, 2 runs (125 to 126 atoms): 68 to 175 s each on 16 vCPUs (AMD EPYC).", "HSE06-D3(BJ) single point in our DFT code, with a search for lower electronic states, 2 runs (125 to 126 atoms): 25 to 36 s each on one H200.", "ωB97M-V single point in our DFT code, with a search for lower electronic states, 2 runs (125 to 126 atoms): 62 to 74 s each on one H200.", "r²SCAN+rVV10 relaxation of a molecule in our DFT code, with the learned potential PET-MAD choosing the steps (1 atoms): 53 s on 8 vCPUs (AMD EPYC).", "r²SCAN+rVV10 single point of a molecule in our DFT code, with a search for lower electronic states (1 atoms): 44 s on 8 vCPUs (AMD EPYC).", "rev-vdW-DF2 single point of a molecule in our DFT code, with a search for lower electronic states (1 atoms): 23 s on 8 vCPUs (AMD EPYC).", "RPBE single point of a molecule in our DFT code, with a search for lower electronic states (1 atoms): 16 s on 8 vCPUs (AMD EPYC).", "HSE06-D3(BJ) single point of a molecule in our DFT code, with a search for lower electronic states (1 atoms): 15 s on 8 vCPUs (AMD EPYC).", "ωB97M-V single point of a molecule in our DFT code, with a search for lower electronic states (1 atoms): 34 s on 8 vCPUs (AMD EPYC)."]}